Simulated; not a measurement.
{"formula": "La2Zn3Ga4Sn", "space_group": "P-4m2", "property": "Mössbauer parameters", "of": {"nucleus": "119Sn"}, "method": {"name": "r²SCAN", "program": "dft", "known_error": "In our tests its isomer shifts missed 27 measured ones by 0.12 mm/s on average, and its splittings were typically a quarter off, and too large for tin(II)."}, "notes": ["The parameters are for atoms at rest. Velocities are for the γ ray of 23.87 keV. The splitting has the sign of eQVzz, for the excited level's tabulated quadrupole moment Q of −132 mb (Stone, IAEA, INDC(NDS)-0833, 2021).", "The isomer shift is against CaSnO₃ or SnO₂, from the density at the nucleus by a straight line that is fitted to the measured shifts of 27 sites. How well it ranks similar crystals hasn't been tested.", "Spin–orbit coupling is left out, which can move the gradients at and beside Sn. In our tests it moved some heavy elements' by next to nothing, and Bi's in Bi₂Se₃ by over half.", "The remaining notes are on the crystal's structure and ground state.", "r²SCAN puts grey tin, the reference for Sn, about 0.1 eV per atom too far below white tin, the metal (against the real difference in Mehl et al., arXiv:2010.07168). So a metal's formation energy can be about 0.1 eV too high for each Sn atom, as our fit to measured intermetallics also finds, with a wide scatter. That changes its energy above the hull only where elemental Sn is a competing phase."], "structure": {"cell": {"a": 4.396, "c": 10.67}, "sites": [["La", "2g", 0, 0.5, 0.2611], ["Zn", "1a", 0, 0, 0], ["Zn", "2g", 0, 0.5, 0.6235], ["Ga", "1c", 0.5, 0.5, 0.5], ["Ga", "1d", 0, 0, 0.5], ["Ga", "2g", 0, 0.5, 0.8515], ["Sn", "1b", 0.5, 0.5, 0]], "relaxed_in": "r²SCAN", "starting_structure": "a calculated one from the Alexandria database"}, "values": {"sites": {"Sn": {"isomer_shift_mm_per_s": 1.91, "quadrupole_splitting_mm_per_s": 0.88, "Vzz_1e21_V_per_m2": -10.6, "asymmetry": 0, "Vzz_axis": "along c"}}}, "ground_state": {"method": "r²SCAN", "program": "dft", "energy_above_hull_meV_per_atom": 51, "magnetic_order": "none"}, "notes_on_the_results": {"notes": ["By Löwdin's projections, Sn's valence shell holds 1.24 s and 2.79 p electrons, of which the p orbital along the axis of Vzz holds 0.94 electrons, and the two across it 0.92 each on average. These counts move charge from anions to cations, so they compare only between sites with like neighbours, and to about 0.03 electron. In our tests an imbalance of under 0.2 electron followed the gradient poorly. In a few test crystals an s electron was worth about +3.6 mm/s of shift, and a p electron −0.4."]}, "run_times": {"this_property": ["r²SCAN single point with electric field gradients, 2 runs (10 atoms): 19 s (968 k-points) and 32 s (1,960 k-points) on 16 vCPUs (AMD EPYC).", "r²SCAN single point (10 atoms, 432 k-points): 35 s on 4 vCPUs (AMD EPYC).", "Together these used 16 vCPU-minutes."]}}